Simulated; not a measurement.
{"formula": "CoP2", "space_group": "P2_1/c", "property": "an insulator's quasiparticle gap, as photoemission measures it", "method": {"name": "G₀W₀, starting from the crystal as relaxed in r²SCAN", "program": "dft", "settings": {"start": "r²SCAN"}, "as_run": ["G₀W₀ from r²SCAN, by the DFT code, on the structure that r²SCAN relaxed in the DFT code, with the screening's full dependence on frequency and without spin–orbit coupling or phonons."], "by_quantity": ["band gap, least direct gap: G₀W₀ from r²SCAN"], "in_general": "One step of many-body perturbation theory corrects a starting functional's band edges for screened exchange and correlation. Excitons, phonons and spin–orbit coupling, which usually lower absorption edges, are left out. Started from r²SCAN it averaged 0.1 eV above 24 simple solids' measured gaps, and started from HSE06 0.3, scattering by 0.2. Those tests extrapolated the basis, where this calculation takes the DFT code's correction for it, and their errors needn't hold where compact d or f levels form a band edge. The DFT code calculates the quasiparticle levels. Our own scripts extrapolate them in k-points, apply the DFT code's correction for the incomplete basis, interpolate the corrections onto the crystal's denser bands, and for heavy atoms may estimate spin–orbit coupling from its effect in r²SCAN."}, "notes": ["G₀W₀ from r²SCAN, by the DFT code, on the structure that r²SCAN relaxed in the DFT code, with the screening's full dependence on frequency and without spin–orbit coupling or phonons."], "caution": "Some of these results are doubtful; see the notes after them.", "values": {"band_gap_by_G₀W₀_from_r²SCAN_in_eV": 0.8, "least_direct_gap_by_G₀W₀_from_r²SCAN_in_eV": 0.8, "excess_of_the_least_direct_gap_over_the_band_gap_by_G₀W₀_from_r²SCAN_in_eV": 0}, "structure": {"cell": {"a": 5.519, "b": 5.523, "c": 5.586, "beta": 114.34}, "sites": [["Co", "4e", 0.2279, 0.0019, 0.2123], ["P", "4e", 0.1607, 0.1279, 0.8187], ["P", "4e", 0.3424, 0.6262, 0.1327]], "relaxed_in": "r²SCAN", "starting_structure": "a measured one from the Crystallography Open Database"}, "notes_on_the_results": {"notes": ["Band gap by G₀W₀: 0.80 eV, direct, at the zone-boundary point k = (0.5, 0, 0). Other k-points, in another valley or along a flat band, lie so near an edge in energy that whether the gap is direct is too close to tell. Taken at face value, the conduction band is 0.02 eV higher at a point near k = (0.04, 0, 0.22) than at the zone-boundary point k = (0.5, 0, 0). In r²SCAN the conduction-band bottom is at a point near k = (0.04, 0, 0.22), where G₀W₀'s band is too near its own bottom to tell which is lower. Here k is in the reciprocal axes of the conventional cell.", "In r²SCAN, G₀W₀'s two edge states lie 0.58 eV apart. The quasiparticles' weights Z are 0.74 at the top and 0.70 at the bottom.", "Convergence: 90 k-points, with the screening and the empty bands cut off at 100 eV, give an unconverged 1.18 eV between the final edge states. Extrapolating the mesh, from 48 and 90 points, changes that by 0.00 eV. The DFT code's own correction for the incomplete basis, taken from two further runs on that finer mesh, one without it and one with it and with the program's own choice of bands and screening cutoff, changes those states' separation by −0.38 eV. An edge lies between the mesh's points, where the correction is interpolated. The numerical error is about ±0.27 eV, mostly from the basis. That error's share from the basis isn't measured for this crystal, but is taken as 40% of the correction, and at least 0.25 eV.", "The compact d levels of Co converge very slowly with the basis in GW, so where they form a band edge, the gap rests on the DFT code's correction for that basis, and may be off by a few tenths of an eV. But its accuracy isn't established for Co, where the error may be larger. If the gap lies between d levels of Co, it is among the least sure in GW, and two starts can differ by over 0.5 eV."], "on_the_method": {"caveats": ["The compact d levels of Co converge very slowly with the basis in GW, so where they form a band edge, the gap rests on the DFT code's correction for that basis, and may be off by a few tenths of an eV. But its accuracy isn't established for Co, where the error may be larger.", "An edge lies between the mesh's points, where the correction is interpolated. The numerical error is about ±0.27 eV, mostly from the basis. That error's share from the basis isn't measured for this crystal, but is taken as 40% of the correction, and at least 0.25 eV."], "uncertainty_of_the_calculation": {"band gap": "0.27 eV"}}}, "run_times": {"this_calculation": ["G₀W₀@r²SCAN quasiparticle energies with their ground state, 2 runs (12 atoms, 406 bands, 100 eV screening cutoff): 20 s (48 k-points) and 40 s (90 k-points) on 16 vCPUs (Intel Xeon).", "G₀W₀@r²SCAN quasiparticle energies without the basis correction, with their ground state (12 atoms, 90 k-points, 406 bands, 100 eV screening cutoff): 1.9 min on 16 vCPUs (Intel Xeon).", "G₀W₀@r²SCAN quasiparticle energies with the basis correction, with their ground state (12 atoms, 90 k-points, 274 bands, 100 eV screening cutoff): 2.1 min on 16 vCPUs (Intel Xeon).", "r²SCAN single point with band energies (12 atoms, 150 k-points, bands at 42 k-points): 10 s on 4 vCPUs (AMD EPYC).", "Together these used 81 vCPU-minutes."]}}